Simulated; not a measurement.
{"formula": "MgHg3Se4", "space_group": "P-43m", "property": "point defect", "of": {"defect": "Ni on Mg's site"}, "method": {"name": "r²SCAN+rVV10 supercell at one k-point, searched from several starting structures in PBEsol, corrected for its size, and set against HSE06's band edges", "program": "VASP 6.6.1, with our DFT code for the band edges and the permittivity, and pydefect 0.10.1 for the correction", "known_error": "Twenty-nine levels of Ti to Cu, nearly all in tetrahedral semiconductors, were 0.2 eV from measured ones on average, but both in gaps of over 3.5 eV were 0.8 too high; formation energies were 0.5 eV off for Schottky and Frenkel pairs, nearly all in halides, and a like calculation of neutral oxygen vacancies was 0.8 eV off."}, "notes": ["Charges from +4 to −2 were calculated, in a supercell of 48 atoms whose images lie 10.5 Å apart. There, at one mean-value k-point, away from Γ, VASP relaxed 33 defect structures with PBEsol, and then, with r²SCAN+rVV10, the best at each charge that the defect held. A relaxation stops, often at its first step in the second functional, once it is predicted to gain under 4 meV more in the first or 8 meV in the second, and that gain is counted. One that runs out of steps may have up to 50 meV left. The size correction (after Kumagai and Oba) uses a static permittivity of 18.2, from our DFT code's perturbation theory with r²SCAN. That functional gives this crystal a direct gap of only 0.33 eV, so the permittivity is a rough one, from a coarse k-mesh that avoids the points of high symmetry.", "Where Ni has a partly filled d or f shell, its levels are less sure, since r²SCAN misplaces such a shell.", "The remaining notes are on the crystal's structure and ground state.", "The ground state's two gaps alone don't show whether spin–orbit coupling has inverted the bands."], "caution": "Some of these results are doubtful; see the notes after them.", "structure": {"cell": {"a": 6.089}, "sites": [["Mg", "1a", 0, 0, 0], ["Hg", "3c", 0, 0.5, 0.5], ["Se", "4e", 0.2437, 0.2437, 0.2437]], "relaxed_in": "r²SCAN+rVV10", "starting_structure": "a calculated one, made by putting other elements into a structure from the Materials Project or the Crystallography Open Database and relaxing it with the learned potential PET-OMat"}, "values": {"host_band_gap_eV": 0.77, "stable_charges": [1, 0], "transition_levels": [{"charges": "+1/0", "above_valence_band_eV": 0.23, "below_conduction_band_eV": 0.54}], "formation_energy_with_fermi_level_at_valence_band_top_eV": {"+3": 0.96, "+2": 0.49, "+1": 0.28, "0": 0.5, "-1": 1.7}, "formation_energy_with_fermi_level_in_mid_gap_eV": 0.5, "growth_for_these_energies": {"favours_the_defect": "most", "chemical_potentials_from_elements_at_0_K_eV": {"Ni": -0.29, "Mg": -2.44}, "in_equilibrium_with": ["the phases into which the crystal would decompose, in its place", "solid HgSe from the Materials Project", "solid MgSe from the Materials Project", "solid HgNi₂Se₃ (structure by analogy)"]}, "unpaired_electrons": {"+1": 3, "0": 2}, "capture_of_a_carrier": {"charge_before": 1, "captures": "electron", "zero_phonon_line_eV": 0.54, "relaxation_energy_eV": 0.23, "mean_phonon_energy_meV": 18, "huang_rhys_factor": 12.9, "classical_barrier_to_nonradiative_capture_eV": 0.11, "emission_peak_if_radiative_eV": 0.31, "emission_width_at_300_K_eV": 0.26}}, "ground_state": {"method": "r²SCAN+rVV10", "program": "our DFT code", "energy_above_hull_meV_per_atom": 37, "magnetic_order": "none"}, "notes_on_the_results": {"notes": ["Aligned by the mean electrostatic potential, HSE06's valence-band top lies 0.25 eV below r²SCAN+rVV10's, and its conduction-band bottom 0.24 eV above r²SCAN+rVV10's, whose gap is 0.28 eV with the supercell's settings. These values leave out spin–orbit coupling, which narrows the ground state's gap by 0.10 eV. Unless it is said below, a deep level stays put while those edges move, so its depth changes by that edge's shift.", "No negative state was found to be stable in the gap (though the crossing (0/−1) lies only 0.43 eV inside the conduction band).", "At a charge of 0, with two unpaired electrons and 77% of the atoms' spin on one Ni, it has 4 Se at 2.37 to 2.40 Å, where Mg had 4 Se at 2.57 Å. At a charge of +1, with three unpaired electrons and 58% of the atoms' spin on one Ni, it has 4 Se at 2.35 Å, where Mg had 4 Se at 2.57 Å.", "These energies put the crystal 37 meV per atom above its competing phases of other formulas, so it is taken as level with them, which narrows the chemical potentials' range or fixes them.", "At a charge of +1 the defect can capture an electron from the conduction-band bottom, which frees 0.54 eV. The atoms then move, by 4.2 amu^½ Å in mass-weighted distance, and give 0.23 eV to phonons, so the emission peaks at 0.31 eV. Of that relaxation, 0.09 eV is the correction for the cell's size, mostly for the ions' polarisation beyond it. The motion and its forces are only those within the cell. By the forces that set off that motion, the phonons' mean energy is 18 meV, and so the Huang–Rhys factor is 13. That makes the band 0.15 eV wide at half its height in the cold, and 0.26 eV at 300 K. The two states' parabolas cross 0.11 eV up, which is the classical barrier to capture without light. Any error in HSE06's gap passes into these energies. Stiff modes rule the phonons' mean energy, so the Huang–Rhys factor is a lower bound. This isn't the light of a transition within Ni's own d or f shells, which wasn't calculated. In our tests in GaN, this method's emission peaks were 0.15 to 0.9 eV too low.", "With the Fermi level at the valence-band top, the formation energy is 1.64 eV at a charge of +4 and 3.39 eV at −2. By these runs those charges are never stable, and in a larger cell the defect may not keep them.", "At a charge of +3 and +2, where it isn't stable, the last carriers may be the band's own, which only so small a cell holds near the defect. The level (+1/0) lies inside r²SCAN's own valence band, and would leave the gap if it moved with that edge to HSE06's. An electron that might trap itself beside it wasn't sought. Only the nearest neighbours are listed, so longer bonds may be left out.", "Another form of this crystal is 1 meV per atom lower, so this one may be unstable to a distortion that this supercell can't hold.", "The remaining notes are on the crystal's structure and ground state.", "In r²SCAN+rVV10, a gap as narrow as this crystal's is often half the real one, or less."]}, "run_times": {"this_property": ["Our DFT code, r²SCAN single point, 2 runs (8 atoms): 5 s (54 k-points) and 7 s (256 k-points) on 4 vCPUs (AMD EPYC).", "Our DFT code, r²SCAN single point with band energies, 3 runs (8 atoms, 5×5×5 k-mesh): from 6 s (bands at 2 k-points) to 10 s (bands at 36 k-points) on 4 vCPUs (AMD EPYC), summing to 25 s.", "Our DFT code, HSE06 single point with band energies (8 atoms, 5×5×5 k-mesh, bands at 1 k-point): 47 s on 16 vCPUs (AMD EPYC).", "Our DFT code, r²SCAN single point with band energies (8 atoms, 5×5×5 k-mesh, bands at 4 k-points): 7 s on 4 vCPUs (AMD EPYC).", "Our DFT code, r²SCAN DFPT permittivity and Born charges with their ground state (8 atoms, 32 k-points): 3.6 min on 4 vCPUs (AMD EPYC).", "Our DFT code, r²SCAN DFPT Γ-point phonons with their ground state (8 atoms, 32 k-points): 11 min on 4 vCPUs (AMD EPYC).", "pydefect, finite-size charge corrections, 35 runs: 2 to 3 s each on 4 vCPUs (AMD EPYC), summing to 88 s.", "Its runs, timed or not, include those on the perfect crystal, and any on an element, but not those behind its hull of competing phases."]}}